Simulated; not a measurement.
{"material": "amorphous La₅₇Zr₄₃ oxynitride with 40% N", "family": "amorphous high-κ oxides", "design": {"base": "La", "second": "Zr", "second_percent": 43, "third": null, "third_percent": 0, "fourth": null, "fourth_percent": 0, "nitrogen": 40}, "nominal_atomic_percent": {"La": 23.46, "N": 23.53, "O": 35.3, "Zr": 17.7}, "method": "One cell of this glass, which learned potentials quenched from the melt and DFT then relaxed. One cell's values scatter about the glass's. Springs kept the hot anions from pairing. So fast a quench leaves more disorder than a real glass has, and the composition may really crystallise or unmix. VASP then calculated the cells in r²SCAN+rVV10 at one k-point, without spin. A cell counts as relaxed if no force is over 0.15 eV/Å. A learned potential proposes how the ions follow a strain or a field, and directions in which it slides are pinned. That can leave one cell's modulus a fifth too high. The moduli are Voigt's averages, an upper bound. Neighbours are counted within 1.32 times the cation's usual distance to its three nearest anions, and their means are over the cations. The mean bond length averages each kind of bond's median. The formation energy is from the elements' crystals and molecules, whose runs had their own cutoff and k-meshes, with no correction. The electrons' responses are plain r²SCAN's. The spectrum is of independent electrons on a finer mesh, with the empty bands raised by HSE06's shift. Tauc's line is fitted where α is 30,000 to 200,000 per cm, and no gap is given where it ends well below the cells' lowest transitions. The index is at 633 nm, from ε∞ in a finite field, with that spectrum's dispersion.", "check_against_measurements": {"summary": "Against measurements on dense films and bulk glasses of oxides and oxynitrides, this method's mean error, and its root-mean-square error in a change, were: density 1% low and 5% (45 cases); Young's modulus 18% low and 21% (29 cases); index 1% high and 3% (34 cases); dielectric constant κ 3% low and 37% (76 cases); Tauc gap 13% low and 23% (31 cases, and 1 with no value). Over amorphous materials of all sorts, they were 1% high and 2% for 50 bond lengths, and 1% high and 13% for 53 coordination numbers. No formation energy or thermal conductivity was compared.", "properties": {"density": {"bar": "met", "least_change_taken_as_resolved": "12%"}, "Young's modulus": {"bar": "missed, with an error in a change of 21% (23% among films), against a bar of 11% and 64% for predicting no change", "least_change_taken_as_resolved": "26%"}, "refractive index": {"bar": "missed, with an error in a change of 4.1% among films, against a bar of 3.5% and 19% for predicting no change", "least_change_taken_as_resolved": "7%"}, "dielectric constant κ": {"bar": "missed, with an error in a change of 37% (45% among films), against a bar of 15% and 90% for predicting no change", "least_change_taken_as_resolved": "57%"}, "Tauc gap": {"bar": "missed, with an error in a change of 23%, against a bar of 9% and 39% for predicting no change", "least_change_taken_as_resolved": "26%"}, "mean bond length": {"bar": "missed, with an error in a change of 2.7% among films, against a bar of 2% and 22% for predicting no change", "least_change_taken_as_resolved": "4%"}, "mean coordination number": {"bar": "missed, with an error in a change of 13% (15% among films), against a bar of 10% and 69% for predicting no change", "least_change_taken_as_resolved": "17%"}}}, "known_limit": "In the comparison with measurements, five of nine films with much La or Zr had a calculated κ of 1.6 to 1.8 times the measured one, though two of LaLuO₃ had a third too little. So a rise in κ that comes from adding either may not be real.", "atoms_in_the_cell": {"La": 24, "N": 24, "O": 36, "Zr": 18}, "density_g_per_cm3": 5.887, "youngs_modulus_gpa": 81.874, "mean_coordination": 5.762, "mean_bond_length_angstrom": 2.347, "formation_energy_ev_per_atom": -2.813, "static_dielectric_constant": 28.001, "refractive_index": 2.393, "tauc_gap_ev": 3.123, "bulk_modulus_gpa": 75.827, "shear_modulus_gpa": 31.012, "electronic_dielectric_constant": 5.349, "hse06_gap_between_levels_at_gamma_ev": 3.136, "failures": [], "structure_from_the_learned_potential": {"cubic_cell_side_angstrom": 11.969, "positions_angstrom": {"La": [[4.602, 1.819, 2.72], [4.341, 3.296, 6.005], [10.7, 0.675, 7.51], [0.56, 6.318, 5.849], [3.762, 7.986, 6.625], [4.588, 2.159, 9.48], [10.799, 3.994, 10.045], [10.623, 1.409, 1.665], [10.013, 10.621, 11.194], [6.597, 5.8, 7.21], [8.722, 7.585, 0.892], [2.894, 8.207, 0.42], [9.412, 7.637, 4.522], [1.554, 4.664, 0.849], [2.487, 6.055, 9.383], [6.221, 8.655, 9.505], [5.446, 5.637, 0.646], [6.396, 10.627, 6.036], [1.142, 2.867, 4.086], [3.48, 10.74, 9.328], [8.142, 1.799, 4.701], [11.458, 10.735, 4.379], [2.556, 9.327, 3.883], [5.859, 11.196, 0.251]], "N": [[10.875, 8.863, 9.243], [11.784, 3.51, 2.061], [7.696, 9.976, 7.889], [11.771, 4.788, 7.762], [4.357, 7.246, 2.346], [8.71, 4.479, 8.568], [1.802, 10.368, 5.903], [1.03, 11.305, 8.676], [10.839, 8.57, 0.266], [5.873, 3.533, 7.773], [2.157, 4.287, 5.81], [10.743, 10.16, 6.645], [0.082, 2.179, 9.071], [10.238, 6.637, 2.478], [3.295, 3.994, 2.609], [7.243, 1.801, 9.893], [5.23, 5.703, 4.951], [8.197, 5.369, 5.409], [0.679, 0.516, 2.887], [11.143, 4.594, 4.822], [1.406, 9.682, 1.823], [9.754, 6.202, 11.014], [9.381, 2.539, 6.612], [7.853, 7.277, 8.65]], "O": [[1.621, 7.793, 7.594], [3.654, 0.86, 7.73], [9.611, 2.552, 11.825], [6.853, 11.898, 3.914], [1.307, 6.759, 1.669], [4.774, 9.743, 7.68], [7.567, 9.13, 4.465], [10.188, 7.177, 6.621], [6.082, 1.654, 0.82], [9.534, 0.036, 9.393], [0.741, 1.585, 6.258], [4.412, 9.589, 11.21], [9.627, 0.236, 3.728], [6.079, 2.988, 4.273], [9.858, 9.509, 2.887], [2.839, 0.81, 10.648], [8.621, 11.712, 1.114], [0.044, 0.161, 11.936], [2.831, 3.705, 8.755], [0.025, 8.394, 4.155], [5.498, 11.76, 9.833], [7.648, 10.308, 10.792], [6.76, 9.487, 1.875], [3.678, 11.861, 1.697], [1.583, 7.973, 10.522], [3.48, 5.867, 11.553], [6.988, 4.352, 11.38], [0.572, 5.42, 10.767], [7.269, 0.715, 7.181], [3.295, 1.35, 4.833], [4.816, 9.135, 4.678], [8.527, 3.585, 3.003], [4.681, 6.863, 8.396], [7.15, 6.546, 2.654], [6.781, 7.061, 11.393], [2.501, 7.165, 4.721]], "Zr": [[11.489, 7.47, 10.655], [0.423, 9.587, 7.704], [8.069, 5.821, 10.101], [3.595, 5.796, 3.7], [10.332, 4.642, 2.986], [6.985, 4.892, 3.958], [9.367, 8.639, 7.879], [8.253, 10.785, 2.872], [5.97, 8.205, 3.254], [11.787, 8.066, 2.097], [7.695, 2.694, 8.081], [9.904, 4.537, 6.636], [7.622, 2.49, 11.701], [1.655, 11.639, 1.398], [7.518, 11.669, 9.09], [0.922, 0.748, 10.137], [2.327, 0.318, 6.325], [1.188, 3.354, 7.563]]}}, "structure_relaxed_by_dft": {"cubic_cell_side_angstrom": 11.843, "positions_angstrom": {"La": [[4.604, 1.754, 2.767], [4.221, 3.092, 6.122], [10.441, 0.605, 7.328], [0.582, 6.283, 5.683], [3.691, 7.988, 6.401], [4.601, 2.108, 9.572], [10.682, 3.945, 10.027], [10.497, 1.379, 1.662], [9.887, 10.412, 11.24], [6.461, 5.704, 7.101], [8.63, 7.558, 0.877], [2.845, 8.069, 0.365], [9.297, 7.589, 4.451], [1.619, 4.526, 0.788], [2.479, 5.981, 9.166], [6.09, 8.51, 9.413], [5.376, 5.47, 0.658], [6.339, 10.628, 6.03], [1.098, 2.793, 4.059], [3.422, 10.584, 9.298], [8.074, 1.91, 4.687], [11.401, 10.578, 4.225], [2.872, 9.817, 3.664], [5.767, 11.027, 0.346]], "N": [[10.748, 8.811, 9.129], [11.656, 3.454, 2.019], [7.599, 9.84, 7.864], [11.718, 4.806, 7.735], [4.349, 7.32, 2.214], [8.69, 4.416, 8.532], [1.777, 10.252, 5.752], [1.09, 11.23, 8.379], [10.898, 8.388, 0.251], [5.82, 3.444, 7.827], [2.17, 4.265, 5.717], [10.59, 9.973, 6.489], [0.044, 2.145, 8.969], [10.132, 6.538, 2.431], [3.526, 4.086, 2.402], [7.215, 1.714, 9.896], [5.264, 6.125, 4.696], [8.114, 5.218, 5.285], [0.775, 0.516, 2.755], [11.027, 4.433, 4.751], [1.385, 9.585, 1.798], [9.649, 6.165, 10.873], [9.306, 2.554, 6.589], [7.704, 7.13, 8.497]], "O": [[1.577, 7.68, 7.409], [3.655, 0.91, 7.747], [9.572, 2.512, 11.694], [6.676, 0.102, 3.879], [1.432, 6.535, 1.829], [4.66, 9.711, 7.586], [7.58, 9.214, 4.455], [10.044, 6.971, 6.545], [5.743, 1.676, 0.713], [9.559, 11.785, 9.386], [0.638, 1.545, 6.154], [4.357, 9.446, 11.136], [9.535, 0.253, 3.791], [5.929, 3.039, 4.368], [9.722, 9.531, 2.58], [2.547, 0.614, 10.863], [8.259, 0.077, 1.149], [11.732, 0.053, 11.801], [2.802, 3.61, 8.645], [11.597, 8.223, 4.134], [5.448, 11.598, 9.792], [7.592, 10.122, 10.767], [6.755, 9.393, 1.891], [3.68, 11.493, 1.887], [1.639, 7.991, 10.247], [3.463, 5.756, 11.345], [6.977, 4.211, 11.35], [0.606, 5.411, 10.677], [7.405, 0.681, 7.195], [3.239, 1.22, 4.88], [4.868, 9.207, 4.626], [8.366, 3.478, 2.806], [4.606, 6.799, 8.211], [7.164, 6.48, 2.547], [6.694, 6.958, 11.266], [2.432, 7.314, 4.525]], "Zr": [[11.409, 7.357, 10.477], [0.393, 9.439, 7.566], [7.953, 5.727, 10.022], [3.503, 5.918, 3.525], [10.185, 4.559, 2.924], [6.852, 4.871, 3.858], [9.235, 8.512, 7.782], [8.097, 10.747, 2.892], [5.92, 8.029, 3.302], [11.762, 7.876, 2.113], [7.667, 2.662, 8.116], [9.835, 4.56, 6.603], [7.576, 2.326, 11.747], [1.667, 11.518, 1.201], [7.507, 11.5, 9.118], [0.727, 0.615, 9.975], [2.198, 0.253, 6.446], [1.132, 3.307, 7.488]]}}, "run_times": ["melt and quench on the learned potential PET-MAD-S 1.6 (with VASP's single points, to correct its pressure), 6 runs (102 atoms): 4,625 to 8,087 s each on 4 vCPUs (AMD EPYC, Intel Xeon).", "r²SCAN+rVV10 relaxation in VASP, 6 runs (102 atoms): 1,019 to 2,460 s each on 16 vCPUs (AMD EPYC, Intel Xeon).", "r²SCAN response to a field in VASP, 4 runs (102 atoms): 2,271 to 6,468 s each on 16 vCPUs (AMD EPYC, Intel Xeon).", "r²SCAN+rVV10 force constants in VASP, 4 runs (102 atoms): 1,137 to 1,923 s each on 16 vCPUs (AMD EPYC, Intel Xeon).", "r²SCAN+rVV10 elastic constants in VASP, 6 runs (102 atoms): 1,908 to 3,944 s each on 16 vCPUs (AMD EPYC).", "HSE06 levels in VASP, 4 runs (102 atoms): 407 to 778 s each on 16 vCPUs (AMD EPYC, Intel Xeon).", "r²SCAN optical spectrum in VASP, 4 runs (102 atoms): 1,554 to 2,158 s each on 16 vCPUs (AMD EPYC).", "a step, with no result: 9,407 s on 16 vCPUs (AMD EPYC)."]}